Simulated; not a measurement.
{"material": "AgNbO₃/KTaO₃ on KTaO₃(001)", "family": "junctions of perovskite oxides", "design": {"substrate": "KTaO3", "face": "001", "first": "AgNbO3", "second": "KTaO3"}, "junction": "AgNbO₃/KTaO₃ on KTaO₃(001)", "structure": "perovskite", "substrate": "KTaO₃", "face": "(001)", "method": {"program": "dft", "version": "0.2.0 for most permittivities and relaxations of superlattices", "settings": "PAW at 520 eV. Each layer is relaxed in r²SCAN as a strained bulk crystal. Its band edges are those of a dielectric-dependent hybrid, which is PBE0 with its share of exact exchange set once to the inverse of the layer's electronic permittivity in r²SCAN. r²SCAN adds the shifts from a finer k-mesh and from spin–orbit coupling. The potentials at the atoms of an r²SCAN superlattice line up the two layers, whose middles are held while the interfaces relax, and the barriers are the mean of its two interfaces'."}, "check_against_measurements": {"summary": "The barrier for holes was compared with five measured junctions (Schafranek et al., 2011; Treske et al., 2015; Baniecki et al., 2017; Kim et al., 2019; Hoffmann et al., 2026), which are too few for a verdict. Two of the five are photoemission values that their authors think 0.3 and 0.4 eV too small, and two more junctions were left out since laboratories disagree. Its mean error was 0.58 eV in a value, more than the measured values' mean size of 0.34 eV, and 0.43 eV in a change between two junctions, which beats predicting no change (0.73 eV) only through one of the five. Two barriers calculated as 1.1 eV were measured as 0.16 and 0.30 eV, and one calculated as −0.54 eV as 0.15 eV. HSE06, which hadn't been chosen beforehand, did better on the same five, with 0.37 eV in a value and 0.16 eV in a change. The barrier for electrons did worse than predicting no change, with a mean error of 1.2 eV on six junctions, whose values were derived from valence offsets and gaps, or from tunnelling fits that their authors call underestimates (Kim et al., 2017 and 2019; Cho et al., 2021). Alloys and the gaps are unchecked.", "properties": {"barrier for holes": {"bar": "missed, with too few cases, an error in a change of 0.43 eV, against a bar of 0.35 and 0.73 for predicting no change, and an error in a value of 0.58 eV, against a bar of 0.17", "least_change_taken_as_resolved": "0.75 eV"}}, "failed": {"barrier for electrons": "an error in a change of 0.83 eV, against a bar of 0.13 and 0.27 for predicting no change"}}, "warnings": "An alloy is one small ordered cell, the interfaces are undoped, and the atoms don't vibrate. Whether a layer could be grown, or would relax its strain, separate or take another structure, is untested. Each bulk layer keeps a centre of inversion, so a ferroelectric is calculated unpolarised. The superlattice's free planes can polarise. In five junctions with a titanate, barring their moves in the plane changed the r²SCAN line-up by up to 0.05 eV. Relaxed in the DFT code's r²SCAN, eleven alloys' lattice constants lay from 0.1% below to 0.8% above the interpolated ones, so an alloy's strains can be out by that much. Two B cations in equal amounts are in rock-salt order, whose gap may be far from a random alloy's. The layers share an AO plane at one interface and a BO₂ plane at the other, and the barriers are the mean of the two. Those planes leave no charge even where the cations' valences differ, so any electron gas is left out.", "definitions": "The barrier for electrons is the second layer's conduction edge less the first's, and that for holes is the first's valence edge less the second's. Of the four methods, the last is the result, and the only one that the check against measurements speaks of. The substrate only sets the lattice in the plane. Strain is positive under tension, against a lattice that in an alloy is interpolated linearly between calculated ones.", "barriers_from_the_first_layer_into_the_second_eV": {"r²SCAN": {"electrons": 0.622, "holes": 0.478}, "HSE06": {"electrons": 0.677, "holes": 0.403}, "dielectric-dependent hybrid": {"electrons": 0.818, "holes": 0.774}, "that hybrid with spin–orbit coupling": {"electrons": 0.671, "holes": 0.863}}, "calculated_alignment": "straddling (type I)", "layers": [{"material": "AgNbO₃", "is_an_ordered_model_of_an_alloy": false, "strains_along_the_cell_vectors_in_the_plane_percent": [1.58, 1.58], "principal_strains_in_the_plane_percent": [1.58, 1.58], "strain_along_the_growth_percent": -1.03, "mean_bonds_A": {"Nb–O": 2.003}, "mean_B_O_B_angles_degrees": {"in the plane": 164.7, "across the plane": 157.3}, "electronic_permittivity_r2scan": 7.07, "share_of_exact_exchange": 0.141, "orbitals_of_the_edges_r2scan": {"valence": {"O 2p": 0.6, "Ag 4d": 0.4}, "conduction": {"Nb 4d": 0.999}}, "gap_eV": {"r²SCAN": 1.526, "HSE06": 2.5, "dielectric-dependent hybrid": 2.329, "that hybrid with spin–orbit coupling": 2.241}, "structure_before_relaxing_A": {"symbols": ["O", "O", "O", "O", "O", "O", "O", "O", "O", "O", "O", "O", "Nb", "Nb", "Nb", "Nb", "Ag", "Ag", "Ag", "Ag"], "cell": [[5.643, 0.0, 0.0], [0.0, 5.643, 0.0], [0.0, 0.0, 7.782263]], "positions": [[1.269675, 1.551825, -0.194555], [4.091175, 1.269675, 0.194555], [1.551825, 4.373325, -0.194555], [4.373325, 4.091175, 0.194555], [0.282152, 0.0, 1.945566], [2.539348, 2.8215, 1.945566], [1.269675, 1.551825, 4.085687], [4.091175, 1.269675, 3.696576], [1.551825, 4.373325, 4.085687], [4.373325, 4.091175, 3.696576], [-0.282152, 0.0, 5.836697], [3.103652, 2.8215, 5.836697], [0.0, 0.0, 0.0], [2.8215, 2.8215, 0.0], [0.0, 0.0, 3.891131], [2.8215, 2.8215, 3.891131], [2.8215, 0.0, 1.945566], [0.0, 2.8215, 1.945566], [2.8215, 0.0, 5.836697], [0.0, 2.8215, 5.836697]]}, "structure_after_relaxing_A": {"symbols": ["O", "O", "O", "O", "O", "O", "O", "O", "O", "O", "O", "O", "Nb", "Nb", "Nb", "Nb", "Ag", "Ag", "Ag", "Ag"], "cell": [[5.643, 0.0, 0.0], [0.0, 5.643, 0.0], [0.0, 0.0, 7.775241]], "positions": [[1.409818, 1.41184, 7.506907], [4.231318, 1.40966, 0.268333], [1.411682, 4.23334, 7.506907], [4.233182, 4.23116, 0.268333], [0.391017, 0.000421, 1.94381], [2.430483, 2.821921, 1.94381], [1.409818, 1.41184, 4.155954], [4.231318, 1.40966, 3.619287], [1.411682, 4.23334, 4.155954], [4.233182, 4.23116, 3.619287], [5.251983, -0.000421, 5.83143], [3.212517, 2.821079, 5.83143], [0.0, 0.0, 0.0], [2.8215, 2.8215, 0.0], [0.0, 0.0, 3.88762], [2.8215, 2.8215, 3.88762], [2.842979, -0.001712, 1.94381], [-0.021479, 2.819788, 1.94381], [2.800021, 0.001712, 5.83143], [0.021479, 2.823212, 5.83143]]}}, {"material": "KTaO₃", "is_an_ordered_model_of_an_alloy": false, "strains_along_the_cell_vectors_in_the_plane_percent": [0.0, 0.0], "principal_strains_in_the_plane_percent": [0.0, 0.0], "strain_along_the_growth_percent": -0.0, "mean_bonds_A": {"Ta–O": 1.995}, "mean_B_O_B_angles_degrees": {"in the plane": 180.0, "across the plane": 180.0}, "electronic_permittivity_r2scan": 4.91, "share_of_exact_exchange": 0.204, "orbitals_of_the_edges_r2scan": {"valence": {"O 2p": 1.0}, "conduction": {"Ta 5d": 1.0}}, "gap_eV": {"r²SCAN": 2.626, "HSE06": 3.579, "dielectric-dependent hybrid": 3.922, "that hybrid with spin–orbit coupling": 3.775}, "structure_before_relaxing_A": {"symbols": ["O", "O", "O", "O", "O", "O", "O", "O", "O", "O", "O", "O", "Ta", "Ta", "Ta", "Ta", "K", "K", "K", "K"], "cell": [[5.643, 0.0, 0.0], [0.0, 5.643, 0.0], [0.0, 0.0, 7.98]], "positions": [[1.269675, 1.551825, -0.19951], [4.091175, 1.269675, 0.19951], [1.551825, 4.373325, -0.19951], [4.373325, 4.091175, 0.19951], [0.282136, 0.0, 1.995], [2.539364, 2.8215, 1.995], [1.269675, 1.551825, 4.18951], [4.091175, 1.269675, 3.79049], [1.551825, 4.373325, 4.18951], [4.373325, 4.091175, 3.79049], [-0.282136, 0.0, 5.985], [3.103636, 2.8215, 5.985], [0.0, 0.0, 0.0], [2.8215, 2.8215, 0.0], [0.0, 0.0, 3.99], [2.8215, 2.8215, 3.99], [2.8215, 0.0, 1.995], [0.0, 2.8215, 1.995], [2.8215, 0.0, 5.985], [0.0, 2.8215, 5.985]]}, "structure_after_relaxing_A": {"symbols": ["O", "O", "O", "O", "O", "O", "O", "O", "O", "O", "O", "O", "Ta", "Ta", "Ta", "Ta", "K", "K", "K", "K"], "cell": [[5.643, 0.0, 0.0], [0.0, 5.643, 0.0], [0.0, 0.0, 7.979833]], "positions": [[1.410542, 1.410984, 7.979311], [4.232042, 1.410516, 0.000522], [1.410958, 4.232484, 7.979311], [4.232458, 4.232016, 0.000522], [0.000791, -5.2e-05, 1.994958], [2.820709, 2.821448, 1.994958], [1.410542, 1.410984, 3.990439], [4.232042, 1.410516, 3.989395], [1.410958, 4.232484, 3.990439], [4.232458, 4.232016, 3.989395], [5.642209, 5.2e-05, 5.984875], [2.822291, 2.821552, 5.984875], [0.0, -0.0, 0.0], [2.8215, 2.8215, 0.0], [0.0, -0.0, 3.989917], [2.8215, 2.8215, 3.989917], [2.821659, -0.000217, 1.994958], [-0.000159, 2.821283, 1.994958], [2.821341, 0.000217, 5.984875], [0.000159, 2.821717, 5.984875]]}}], "superlattice": {"thicknesses_A": {"AgNbO₃": 21.4, "KTaO₃": 25.9}, "atoms_held": [1, 3, 6, 8, 11, 14, 17, 20, 23, 26, 29, 31, 34, 36, 39, 42, 45, 48, 51, 53, 56, 59, 63, 66, 70, 73, 76, 79, 82, 85, 89, 92, 95, 98, 102, 105, 108, 111, 115, 118], "structure_before_relaxing_A": {"symbols": ["O", "O", "O", "O", "O", "O", "O", "O", "O", "O", "O", "O", "O", "O", "O", "O", "O", "O", "O", "O", "O", "O", "O", "O", "O", "O", "O", "O", "O", "O", "O", "O", "O", "Nb", "Nb", "Nb", "Nb", "Nb", "Nb", "Nb", "Nb", "Nb", "Nb", "Nb", "Ag", "Ag", "Ag", "Ag", "Ag", "Ag", "Ag", "Ag", "Ag", "Ag", "Ag", "O", "O", "O", "O", "O", "O", "O", "O", "O", "O", "O", "O", "O", "O", "O", "O", "O", "O", "O", "O", "O", "O", "O", "O", "O", "O", "O", "O", "O", "O", "O", "O", "O", "O", "O", "O", "O", "O", "O", "Ta", "Ta", "Ta", "Ta", "Ta", "Ta", "Ta", "Ta", "Ta", "Ta", "Ta", "Ta", "Ta", "K", "K", "K", "K", "K", "K", "K", "K", "K", "K", "K", "K", "K"], "cell": [[5.643, 0.0, 0.0], [0.0, 5.643, 0.0], [0.0, 0.0, 47.31637]], "positions": [[1.409818, 1.41184, 47.048036], [1.409818, 1.41184, 7.506907], [1.409818, 1.41184, 15.282148], [4.231318, 1.40966, 8.043574], [4.231318, 1.40966, 15.818815], [1.411682, 4.23334, 47.048036], [1.411682, 4.23334, 7.506907], [1.411682, 4.23334, 15.282148], [4.233182, 4.23116, 8.043574], [4.233182, 4.23116, 15.818815], [0.391017, 0.000421, 1.94381], [0.391017, 0.000421, 9.719051], [0.391017, 0.000421, 17.494292], [2.430483, 2.821921, 1.94381], [2.430483, 2.821921, 9.719051], [2.430483, 2.821921, 17.494292], [1.409818, 1.41184, 4.155954], [1.409818, 1.41184, 11.931195], [1.409818, 1.41184, 19.706436], [4.231318, 1.40966, 3.619287], [4.231318, 1.40966, 11.394528], [4.231318, 1.40966, 19.169769], [1.411682, 4.23334, 4.155954], [1.411682, 4.23334, 11.931195], [1.411682, 4.23334, 19.706436], [4.233182, 4.23116, 3.619287], [4.233182, 4.23116, 11.394528], [4.233182, 4.23116, 19.169769], [5.251983, 5.642579, 5.83143], [5.251983, 5.642579, 13.606671], [3.212517, 2.821079, 5.83143], [3.212517, 2.821079, 13.606671], [3.212517, 2.821079, 21.381912], [-0.0, -0.0, 0.0], [-0.0, -0.0, 7.775241], [-0.0, -0.0, 15.550482], [2.8215, 2.8215, 7.775241], [2.8215, 2.8215, 15.550482], [-0.0, -0.0, 3.88762], [-0.0, -0.0, 11.662861], [-0.0, -0.0, 19.438102], [2.8215, 2.8215, 3.88762], [2.8215, 2.8215, 11.662861], [2.8215, 2.8215, 19.438102], [2.842979, 5.641288, 1.94381], [2.842979, 5.641288, 9.719051], [2.842979, 5.641288, 17.494292], [5.621521, 2.819788, 1.94381], [5.621521, 2.819788, 9.719051], [5.621521, 2.819788, 17.494292], [2.800021, 0.001712, 5.83143], [2.800021, 0.001712, 13.606671], [0.021479, 2.823212, 5.83143], [0.021479, 2.823212, 13.606671], [0.021479, 2.823212, 21.381912], [1.410542, 1.410984, 23.376349], [1.410542, 1.410984, 31.356182], [1.410542, 1.410984, 39.336015], [4.232042, 1.410516, 23.377393], [4.232042, 1.410516, 31.357226], [4.232042, 1.410516, 39.337059], [4.232042, 1.410516, 0.000522], [1.410958, 4.232484, 23.376349], [1.410958, 4.232484, 31.356182], [1.410958, 4.232484, 39.336015], [4.232458, 4.232016, 23.377393], [4.232458, 4.232016, 31.357226], [4.232458, 4.232016, 39.337059], [4.232458, 4.232016, 0.000522], [0.000791, 5.642948, 25.371829], [0.000791, 5.642948, 33.351662], [0.000791, 5.642948, 41.331495], [2.820709, 2.821448, 25.371829], [2.820709, 2.821448, 33.351662], [2.820709, 2.821448, 41.331495], [1.410542, 1.410984, 27.36731], [1.410542, 1.410984, 35.347143], [1.410542, 1.410984, 43.326976], [4.232042, 1.410516, 27.366266], [4.232042, 1.410516, 35.346099], [4.232042, 1.410516, 43.325932], [1.410958, 4.232484, 27.36731], [1.410958, 4.232484, 35.347143], [1.410958, 4.232484, 43.326976], [4.232458, 4.232016, 27.366266], [4.232458, 4.232016, 35.346099], [4.232458, 4.232016, 43.325932], [5.642209, 5.2e-05, 21.381913], [5.642209, 5.2e-05, 29.361746], [5.642209, 5.2e-05, 37.341579], [5.642209, 5.2e-05, 45.321412], [2.822291, 2.821552, 29.361746], [2.822291, 2.821552, 37.341579], [2.822291, 2.821552, 45.321412], [-0.0, -0.0, 23.376871], [-0.0, -0.0, 31.356704], [-0.0, -0.0, 39.336537], [2.8215, 2.8215, 23.376871], [2.8215, 2.8215, 31.356704], [2.8215, 2.8215, 39.336537], [2.8215, 2.8215, -0.0], [-0.0, -0.0, 27.366788], [-0.0, -0.0, 35.346621], [-0.0, -0.0, 43.326454], [2.8215, 2.8215, 27.366788], [2.8215, 2.8215, 35.346621], [2.8215, 2.8215, 43.326454], [2.821659, 5.642783, 25.371829], [2.821659, 5.642783, 33.351662], [2.821659, 5.642783, 41.331495], [5.642841, 2.821283, 25.371829], [5.642841, 2.821283, 33.351662], [5.642841, 2.821283, 41.331495], [2.821341, 0.000217, 21.381913], [2.821341, 0.000217, 29.361746], [2.821341, 0.000217, 37.341579], [2.821341, 0.000217, 45.321412], [0.000159, 2.821717, 29.361746], [0.000159, 2.821717, 37.341579], [0.000159, 2.821717, 45.321412]]}, "structure_after_relaxing_A": {"symbols": ["O", "O", "O", "O", "O", "O", "O", "O", "O", "O", "O", "O", "O", "O", "O", "O", "O", "O", "O", "O", "O", "O", "O", "O", "O", "O", "O", "O", "O", "O", "O", "O", "O", "Nb", "Nb", "Nb", "Nb", "Nb", "Nb", "Nb", "Nb", "Nb", "Nb", "Nb", "Ag", "Ag", "Ag", "Ag", "Ag", "Ag", "Ag", "Ag", "Ag", "Ag", "Ag", "O", "O", "O", "O", "O", "O", "O", "O", "O", "O", "O", "O", "O", "O", "O", "O", "O", "O", "O", "O", "O", "O", "O", "O", "O", "O", "O", "O", "O", "O", "O", "O", "O", "O", "O", "O", "O", "O", "O", "Ta", "Ta", "Ta", "Ta", "Ta", "Ta", "Ta", "Ta", "Ta", "Ta", "Ta", "Ta", "Ta", "K", "K", "K", "K", "K", "K", "K", "K", "K", "K", "K", "K", "K"], "cell": [[5.643, 0.0, 0.0], [0.0, 5.643, 0.0], [0.0, 0.0, 47.31637]], "positions": [[1.405562, 1.367626, 47.212752], [1.409818, 1.41184, 7.506907], [1.22438, 1.602897, 15.30273], [4.231318, 1.40966, 8.043574], [3.99965, 1.187482, 15.760926], [1.415535, 4.186821, 47.22101], [1.411682, 4.23334, 7.506907], [1.592439, 4.422346, 15.329404], [4.233182, 4.23116, 8.043574], [4.465446, 4.017626, 15.793356], [0.222686, -0.09021, 1.961571], [0.391017, 0.000421, 9.719051], [0.260207, 0.142018, 17.480652], [2.600767, 2.70821, 1.960627], [2.430483, 2.821921, 9.719051], [2.5758, 2.872824, 17.475172], [1.618788, 1.212563, 4.116089], [1.409818, 1.41184, 11.931195], [1.203398, 1.646923, 19.633045], [4.503724, 1.678789, 3.684533], [4.231318, 1.40966, 11.394528], [4.037068, 1.266227, 19.308252], [1.206043, 4.034632, 4.106363], [1.411682, 4.23334, 11.931195], [1.554664, 4.44082, 19.49121], [3.964905, 4.496887, 3.674666], [4.233182, 4.23116, 11.394528], [4.380541, 4.113908, 19.3103], [5.279887, 5.643458, 5.831064], [5.251983, 5.642579, 13.606671], [3.182922, 2.828576, 5.830082], [3.212517, 2.821079, 13.606671], [2.972134, 2.877007, 21.408598], [0.022908, 0.081334, 6.8e-05], [0.0, 0.0, 7.775241], [0.013772, -0.211532, 15.542674], [2.8215, 2.8215, 7.775241], [2.792311, 2.603536, 15.537101], [0.032405, 0.242739, 3.8981], [0.0, 0.0, 11.662861], [-0.189275, 0.014247, 19.4091], [2.792529, 3.061299, 3.894923], [2.8215, 2.8215, 11.662861], [2.596526, 2.885329, 19.448873], [2.857839, 5.774298, 1.927363], [2.842979, 5.641288, 9.719051], [2.783859, 5.575997, 17.48972], [5.606045, 2.968975, 1.929629], [5.621521, 2.819788, 9.719051], [5.529449, 2.696564, 17.527449], [2.838608, 0.047, 5.875383], [2.800021, 0.001712, 13.606671], [-0.015749, 2.871779, 5.874625], [0.021479, 2.823212, 13.606671], [-0.123331, 2.82754, 21.43458], [1.39964, 1.446434, 23.339867], [1.410542, 1.410984, 31.356182], [1.410855, 1.404601, 39.332958], [4.222678, 1.431022, 23.418463], [4.232042, 1.410516, 31.357226], [4.23242, 1.404631, 39.339061], [4.222229, 1.342728, 0.070361], [1.404968, 4.258197, 23.35834], [1.410958, 4.232484, 31.356182], [1.41112, 4.225981, 39.333091], [4.221581, 4.265528, 23.442169], [4.232458, 4.232016, 31.357226], [4.2322, 4.225892, 39.33925], [4.237296, 4.16247, 0.080882], [0.020659, 5.667942, 25.37719], [0.000791, 5.642948, 33.351662], [0.00997, 5.630143, 41.330134], [2.795097, 2.835747, 25.374981], [2.820709, 2.821448, 33.351662], [2.811525, 2.808181, 41.331713], [1.404595, 1.425764, 27.379462], [1.410542, 1.410984, 35.347143], [1.408964, 1.394282, 43.343044], [4.225654, 1.424384, 27.363629], [4.232042, 1.410516, 35.346099], [4.232783, 1.394046, 43.308053], [1.404595, 4.245103, 27.375535], [1.410958, 4.232484, 35.347143], [1.411742, 4.215269, 43.34224], [4.225305, 4.246912, 27.360319], [4.232458, 4.232016, 35.346099], [4.230211, 4.215467, 43.308268], [5.54635, -0.010752, 21.398125], [5.636579, 0.006608, 29.362921], [5.642209, 5.2e-05, 37.341579], [5.592327, -0.033211, 45.316936], [2.822791, 2.829851, 29.362688], [2.822291, 2.821552, 37.341579], [2.872304, 2.787003, 45.321916], [-0.077371, 0.028614, 23.380186], [0.0, 0.0, 31.356704], [0.001327, -0.004726, 39.337], [2.755235, 2.858423, 23.384763], [2.8215, 2.8215, 31.356704], [2.821558, 2.816741, 39.336887], [2.806872, 2.895638, 0.00052], [-0.012103, 0.014605, 27.367939], [0.0, 0.0, 35.346621], [0.002038, -0.010871, 43.32671], [2.806594, 2.835612, 27.37163], [2.8215, 2.8215, 35.346621], [2.828919, 2.810232, 43.326819], [2.794554, 5.666923, 25.382965], [2.821659, 5.642783, 33.351662], [2.822282, 5.632816, 41.330995], [5.618483, 2.842277, 25.375632], [5.642841, 2.821283, 33.351662], [5.645134, 2.811361, 41.331005], [2.749096, 0.062868, 21.432712], [2.817181, 0.007035, 29.364006], [2.821341, 0.000217, 37.341579], [2.83058, -0.001416, 45.316595], [-0.005458, 2.828715, 29.363704], [0.000159, 2.821717, 37.341579], [-0.004394, 2.826032, 45.31692]]}}, "run_times": ["r²SCAN relaxation of a strained layer in the DFT code, 4 runs (20 atoms): 20 to 51 s each on 16 vCPUs (AMD EPYC, Intel Xeon).", "r²SCAN bands and permittivity of a strained layer in the DFT code, 2 runs (20 atoms): 50 to 63 s each on 16 vCPUs (AMD EPYC).", "r²SCAN, HSE06, dielectric-dependent hybrid and spin–orbit levels of a strained layer in the DFT code, 2 runs (20 atoms): 105 to 107 s each on 16 vCPUs (AMD EPYC).", "r²SCAN relaxation of the superlattice (120 atoms): 873 s on 16 vCPUs (AMD EPYC)."]}